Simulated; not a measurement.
{"formula": "Rb2TbScTe4", "space_group": "P2/m", "property": "self-trapping of a carrier as a small polaron", "of": {"carrier": "hole"}, "method": {"name": "r²SCAN+rVV10 supercell at one k-point, searched from several distortions in PBEsol, with the carrier's self-interaction avoided by taking its energy from an orbital of the distorted, neutral cell and its forces from a run with a twentieth of it, and corrected for the cell's size", "program": "VASP 6.6.1, with our DFT code for the permittivities, and pydefect 0.10.1 for the correction", "known_error": "In 34 cases in oxides and halides, of which only three were free holes, it agreed with measurement on whether a carrier traps itself."}, "notes": ["Only a few of the crystal's bonds and sites were distorted, so a trap elsewhere isn't ruled out.", "The values leave out spin–orbit coupling.", "The remaining notes are on the crystal's structure and ground state.", "Tb is calculated as trivalent, with its 4f electrons held in the core, so their moment and levels are left out. Its PAW file is pslibrary's, regenerated with an added f projector that was set by agreement with VASP.", "The ground state leaves out spin–orbit coupling, which may narrow its gap.", "The gap in r²SCAN+rVV10 is typically 20 to 30% too narrow, by our tests."], "values": {"trapping_energy_eV": 0.0}, "structure": {"cell": {"a": 7.626, "b": 4.399, "c": 8.792, "beta": 106.77}, "sites": [["Rb", "1a", 0, 0, 0], ["Rb", "1e", 0.5, 0.5, 0], ["Tb", "1f", 0, 0.5, 0.5], ["Sc", "1g", 0.5, 0, 0.5], ["Te", "2m", 0.2438, 0, 0.6996], ["Te", "2n", 0.2789, 0.5, 0.3059]], "relaxed_in": "r²SCAN+rVV10", "starting_structure": "a calculated one from the Alexandria database"}, "ground_state": {"method": "r²SCAN+rVV10", "program": "our DFT code", "energy_above_hull_meV_per_atom": 8, "magnetic_order_without_4f_moments": "none"}, "notes_on_the_results": {"notes": ["The supercell has 48 atoms, and its images lie 9.8 Å apart. In that cell, at one mean-value k-point, away from Γ, VASP relaxed four starting distortions with PBEsol, and then with r²SCAN+rVV10 the lowest that stayed localised and the likeliest that didn't. In r²SCAN+rVV10, at that k-point, the undistorted cell's highest filled orbital is 88% on Te and 7% on Tb, counting only what lies within spheres about the atoms.", "No self-trapped hole was found. Held on a pair of Te that were 4.05 Å apart, it costs 0.43 eV more than a free hole at the valence-band top, and is on the verge of spreading out. So the trapping energy is given as 0. A large polaron, wider than the cell, isn't ruled out.", "A starting distortion around a single atom was calculated for Te, and for no other element. The 4f shell of Tb is frozen, so the hole can't go into it here. If it does in the real crystal, it is trapped more deeply."]}, "run_times": {"this_property": ["Our DFT code, r²SCAN single point, 2 runs (8 atoms): 7 s (36 k-points) and 17 s (140 k-points) on 4 vCPUs (Intel Xeon).", "Our DFT code, r²SCAN single point with band energies (8 atoms, 36 k-points, bands at 96 k-points): 14 s on 16 vCPUs (Intel Xeon).", "Our DFT code, r²SCAN single point with band energies (8 atoms, 36 k-points, bands at 21 k-points): 12 s on 4 vCPUs (Intel Xeon).", "Our DFT code, r²SCAN DFPT Γ-point phonons, permittivity and Born charges with their ground state (8 atoms, 80 k-points, 384-point k-mesh for the field's response in a reduced basis, 672-point k-mesh for the sum of the electric susceptibility): 9.0 min on 16 vCPUs (Intel Xeon).", "pydefect, finite-size charge corrections, 3 runs: 3 to 6 s each on 4 vCPUs (AMD EPYC), summing to 13 s."]}}